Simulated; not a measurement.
{"formula": "Rb2PbZn2Se4", "space_group": "C2/m", "property": "electric field gradients and quadrupole couplings", "method": {"name": "r²SCAN+rVV10", "program": "dft", "known_error": "In our tests on 74 crystals, 83 quadrupole couplings of various elements lay typically 10% from the measured ones, and within 25% four times in five, though small ones can be far off."}, "notes": ["The gradients are for atoms at rest. Vzz is the tensor's principal value of largest size. A coupling is the size of eQVzz/h, for the isotope's tabulated quadrupole moment Q (Stone, IAEA, INDC(NDS)-0833, 2021). A site's number counts its element's sites in the structure's order.", "Spin–orbit coupling is left out, which can move the gradients at and beside Pb. In our tests it moved some heavy elements' by next to nothing, and Bi's in Bi₂Se₃ by over half.", "We haven't compared a gradient at Pb with measurement, so the known error doesn't cover it.", "The remaining notes are on the crystal's structure and ground state.", "Without spin–orbit coupling, the gap in r²SCAN+rVV10 of a compound of Pb, Bi or Po can be far wider than the real one, as it is in PbTe and Bi₂Te₃.", "With spin–orbit coupling a gap in r²SCAN+rVV10 is usually too narrow, so it needn't be nearer the real one than the gap without."], "values": {"sites": {"Rb": {"Vzz_1e21_V_per_m2": -1.53, "asymmetry": 0.46, "isotope": "87Rb", "quadrupole_coupling_size_MHz": 4.93, "highest_NQR_line_MHz": 2.55}, "Pb": {"Vzz_1e21_V_per_m2": 28.6, "asymmetry": 0.04}, "Zn": {"Vzz_1e21_V_per_m2": -3.81, "asymmetry": 0.4, "Vzz_axis": "towards a neighbouring Se", "isotope": "67Zn", "quadrupole_coupling_size_MHz": 11.3, "highest_NQR_line_MHz": 3.28}, "Se1": {"Vzz_1e21_V_per_m2": -6.94, "asymmetry": 0.69}, "Se2": {"Vzz_1e21_V_per_m2": 11.7, "asymmetry": 0.38}}}, "structure": {"cell": {"a": 16.161, "b": 4.181, "c": 8.104, "beta": 110.42}, "sites": [["Rb", "4i", 0.1279, 0, 0.5371], ["Pb", "2a", 0, 0, 0], ["Zn", "4i", 0.3276, 0, 0.0257], ["Se", "4i", 0.2079, 0, 0.1661], ["Se", "4i", 0.4714, 0, 0.2465]], "relaxed_in": "r²SCAN+rVV10", "starting_structure": "a calculated one from the Alexandria database"}, "ground_state": {"method": "r²SCAN+rVV10", "program": "dft", "energy_above_hull_meV_per_atom": 20, "magnetic_order": "none"}, "run_times": {"this_property": ["r²SCAN+rVV10 single point with electric field gradients (9 atoms, 160 k-points): 39 s on 4 vCPUs (Intel Xeon)."]}}